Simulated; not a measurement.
{"formula": "KCoHfS3", "space_group": "P2_1/m", "property": "effective masses", "method": {"name": "r²SCAN without spin–orbit coupling or phonons, as the bare bands' conductivity masses, averaged over each edge's carriers at 300 K", "program": "The DFT code and BoltzTraP2 26.3.1", "known_error": "We have no test on magnets or on bands as narrow as its holes', whose masses depend strongly on the functional, and whose real carriers often hop as small polarons."}, "notes": ["A carrier's mass is the harmonic mean over directions.", "The distance to the next band is the least at one k-point, among the states within 0.1 eV of the edge.", "The moments are held in their order, which a real crystal may have lost at 300 K. Another order, even of nearly the same energy, can halve or double a heavy mass.", "Coordinates of k are in the reciprocal axes of the conventional cell.", "The remaining notes are on the crystal's structure and ground state.", "r²SCAN's large moments can open a gap in a chalcogenide or pnictide of Fe, Co or Ni that is really a metal, as FeSe is, though a real gap may also be over twice as wide.", "r²SCAN can choose the wrong magnetic order, or give one to a crystal that really has none."], "caution": "Some of these results are doubtful; see the notes after them.", "values": {"electron_mass_mₑ": 0.69, "electron_masses_by_direction_mₑ": {"along b": 0.33, "at 7° from the normal to the bc plane": 1.0, "at 7° from c": 3.0}, "electron_density_of_states_mass_mₑ": 0.94, "effective_density_of_conduction_states_at_300_K_per_cm3": 2.3e+19, "conduction_bottom_at": "zone-boundary point k = (0, 0, 0.5)", "distance_to_the_next_conduction_band_of_its_spin_eV": 0.3, "hole_mass_mₑ": 4.3, "hole_masses_by_direction_mₑ": {"along b": 1.7, "at 6° from [101]": 11, "at 2° from [10−1]": 38}, "hole_density_of_states_mass_mₑ": 8.3, "effective_density_of_valence_states_at_300_K_per_cm3": 6e+20, "valence_top_at": "near k = (0, 0.11, 0.06)", "distance_to_the_next_valence_band_of_its_spin_eV": 0.37}, "structure": {"cell": {"a": 8.479, "b": 3.684, "c": 9.124, "beta": 111.72}, "sites": [["K", "2e", 0.223, 0.25, 0.248], ["Co", "2e", 0.08, 0.25, 0.6032], ["Hf", "2e", 0.6872, 0.25, 0.1642], ["S", "2e", 0.1183, 0.25, 0.8642], ["S", "2e", 0.5333, 0.25, 0.854], ["S", "2e", 0.7853, 0.25, 0.4584]], "relaxed_in": "r²SCAN", "starting_structure": "a calculated one from the Alexandria database"}, "ground_state": {"method": "r²SCAN", "program": "dft", "energy_above_hull_meV_per_atom": 0, "magnetic_order": "antiferromagnetic"}, "notes_on_the_results": {"notes": ["HSE06 puts the valence top at Γ, so the holes' masses may differ from these.", "The gap of these bands, 0.68 eV, is well under HSE06's, 1.24, but HSE06 can overstate the gaps of such compounds, so either may be the nearer.", "The remaining notes are on the crystal's structure and ground state.", "Against the structure on which the magnetic orders were first compared, the lowest one's relaxation shifts atoms by up to 0.09 Å."]}, "run_times": {"this_property": ["r²SCAN single point with band energies, 7 runs (12 atoms, 144 k-points, spin-polarised): from 17 s (bands at 65 k-points) to 78 s (bands at 320 k-points) on 16 vCPUs, summing to 6.3 min.", "BoltzTraP2, band interpolation and Boltzmann transport (12 atoms, 8 bands, 679 irreducible k-points): 37 s on 4 vCPUs (AMD EPYC).", "Together these used 1.7 vCPU-hours."]}}